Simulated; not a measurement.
{"formula": "YScO3", "space_group": "Imma", "property": "orbital make-up of the electronic states", "method": {"name": "r²SCAN, with Löwdin's projections of the states", "program": "our DFT code", "known_error": "In our tests on 61 crystals, our DFT code and VASP agreed within 0.05 eV on a centre and 1 point on a share nine times in ten, but another choice of orbitals often changes a share by 10 to 60% of itself, and typically moves a centre by 0.1 eV, or by 0.3 for an early metal's d and 0.7 for a metal's p."}, "notes": ["Our DFT code projects the states on free atoms' orbitals, made orthogonal by Löwdin's method, and our own script averages over energy, so counts and shares are approximate.", "A shell's centre is the mean energy of the middle 80% of its filled states, over all its element's atoms, and its marks are the means around their 10% and 90% points. Its count includes its share of the bonds, so a formally empty shell has one too.", "What a shell has below the lowest energy that is counted, as in the 2s bands of N, O and F, is left out, so its count can be short.", "Energies are from the valence-band top, and states are counted down to −12 eV. A shell may have gaps between its marks, so its centre is a mean and needn't be a level. Weight in a distant band can pull a mark far out, and the centre too.", "The shares of the highest filled and the lowest empty state are means over any states that are degenerate with them. Those within 0.3 eV can differ, since a flatter band nearby can outweigh that state.", "The rest of the states lies in shells that aren't named, such as most elements' outer s, or in no orbital, as between the atoms. Most metals' empty p shells aren't projected on, so their neighbours' counts and shares take in part of that weight.", "The d shells of Y and Sc are wide enough to take in part of the neighbours' states, so their weight in the filled states can be too high.", "The remaining notes are on the crystal's structure and ground state.", "The gap in r²SCAN is typically 20 to 30% too narrow, by our tests."], "caution": "The crystal's structure or ground state is in some doubt; see the notes after the results.", "structure": {"cell": {"a": 5.605, "b": 8.101, "c": 5.509}, "sites": [["Y", "4e", 0, 0.25, 0.4657], ["Sc", "4a", 0, 0, 0], ["O", "4e", 0, 0.25, 0.8648], ["O", "8g", 0.25, 0.0775, 0.25]], "relaxed_in": "r²SCAN", "starting_structure": "a calculated one from the Alexandria database"}, "values": {"filled_shells": {"Y 4d": {"electrons_per_atom": 1.2, "centre_eV": -2.67, "lower_mark_eV": -3.8, "upper_mark_eV": -1.1}, "Sc 3d": {"electrons_per_atom": 1.2, "centre_eV": -2.73, "lower_mark_eV": -3.8, "upper_mark_eV": -1.3}, "O 2p": {"electrons_per_atom": 5.0, "centre_eV": -2.09, "lower_mark_eV": -3.5, "upper_mark_eV": -0.7}}, "shares_within_0.3_eV_of_the_valence_band_top_percent": {"O 2p": 96, "Sc 3d": 2, "Y 4d": 1, "the rest": 2}, "shares_within_0.3_eV_of_the_conduction_band_bottom_percent": {"Sc 3d": 62, "Y 4d": 23, "O 2p": 5, "the rest": 11}, "shares_of_the_highest_filled_state_percent": {"O 2p": 99, "the rest": 1}, "shares_of_the_lowest_empty_state_percent": {"Sc 3d": 61, "Y 4d": 18, "O 2p": 4, "the rest": 17}}, "ground_state": {"method": "r²SCAN", "program": "our DFT code", "energy_above_hull_meV_per_atom": 83, "magnetic_order": "none"}, "notes_on_the_results": {"notes": ["The remaining notes are on the crystal's structure and ground state.", "Another structure of this formula, one from the Materials Project in space group Pnma, lies 67 meV per atom below the crystal."]}, "run_times": {"this_property": ["Our DFT code, r²SCAN single point with density of states (10 atoms, 6×6×6 k-mesh, 14×14×14 k-mesh for the density of states): 9 s on 16 vCPUs (AMD EPYC)."]}}